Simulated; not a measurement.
{"formula": "CsFe2Br8", "space_group": "C2/m", "property": "Bader charges", "method": {"name": "r²SCAN+U+rVV10 (U = 2.5 eV on Fe), with Bader's analysis of the density", "program": "our DFT code", "known_error": "In our tests on over 100 crystals, our DFT code's and VASP's mean charges of an element differed by 0.01 e in the median, and by about 0.3 e at most, in perchlorates, where our DFT code's match a calculation with all the electrons."}, "notes": ["Sites are numbered by element in the order of the structure's list, and are given only where an element's atoms differ by 0.05 e or more.", "A Bader charge is not an oxidation state: in a salt it's usually smaller, and in an alloy it also counts how the atoms share the space.", "Our own script averages the atoms' charges, and gives any maximum of the density on a bond between two like atoms of a non-metal or metalloid to those atoms.", "Electrons between the atoms, as in an electride, count as an atom's unless the density has a maximum there.", "The remaining notes are on the crystal's structure and ground state.", "r²SCAN+U+rVV10 can choose the wrong magnetic order, or give one to a crystal that really has none."], "caution": "The crystal's structure or ground state is in some doubt; see the notes after the results.", "structure": {"cell": {"a": 13.738, "b": 6.657, "c": 9.164, "beta": 112.11}, "sites": [["Cs", "2a", 0, 0, 0], ["Fe", "4i", 0.1996, 0, 0.6707], ["Br", "4i", 0.1808, 0, 0.4086], ["Br", "4i", 0.376, 0, 0.842], ["Br", "8j", 0.107, 0.263, 0.7324]], "relaxed_in": "r²SCAN+U+rVV10 (U = 2.5 eV on Fe)", "starting_structure": "a calculated one from the Alexandria database"}, "values": {"mean_charges_e": {"Cs": 0.87, "Fe": 1.41, "Br": -0.46}, "charges_of_unlike_sites_e": {"Br1": -0.52, "Br2": -0.54, "Br3": -0.39}, "mean_basin_volumes_Å3": {"Cs": 37.7, "Fe": 12.0, "Br": 38.9}}, "ground_state": {"method": "r²SCAN+U+rVV10", "program": "our DFT code", "energy_above_hull_meV_per_atom": 97, "magnetic_order": "antiferromagnetic"}, "notes_on_the_results": {"notes": ["The basins leave out 4% of the cell, where the density is under 0.001 electrons per bohr³.", "The remaining notes are on the crystal's structure and ground state.", "The crystal's relaxation moved far from the starting structure.", "The ground state's Fermi level lies about 0.6 eV below a gap of about 1.2 eV, with 2 holes between them for every 22 atoms.", "The crystal comes out as a metal with its U, which suits insulators: a U favours moments, and an order of charges or orbitals that would open a gap can be missed."]}, "run_times": {"this_property": ["Our DFT code, r²SCAN+U+rVV10 single point with Bader charges (22 atoms, 120 k-points, spin-polarised): 3.5 min on 16 vCPUs (Intel Xeon)."]}}